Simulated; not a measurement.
{"formula": "Ge11Si18As3", "space_group": "P1", "property": "Bader charges", "method": {"name": "r²SCAN, with Bader's analysis of the density", "program": "our DFT code", "known_error": "In our tests on over 100 crystals, our DFT code's and VASP's mean charges of an element differed by 0.01 e in the median, and by about 0.3 e at most, in perchlorates, where our DFT code's match a calculation with all the electrons."}, "notes": ["Sites are numbered by element in the order of the structure's list, and are given only where an element's atoms differ by 0.05 e or more.", "A Bader charge is not an oxidation state: in a salt it's usually smaller, and in an alloy it also counts how the atoms share the space.", "Our own script averages the atoms' charges, and gives any maximum of the density on a bond between two like atoms of a non-metal or metalloid to those atoms.", "Electrons between the atoms, as in an electride, count as an atom's unless the density has a maximum there."], "structure": {"cell": {"a": 6.782, "b": 10.354, "c": 10.507, "alpha": 99.62, "beta": 103.78, "gamma": 101.62}, "sites": [["Ge", "1a", 0, 0, 0], ["Ge", "1a", -0.0027, 0.2534, 0.749], ["Ge", "1a", -0.0005, 0.6239, 0.8757], ["Ge", "1a", 0.3708, 0.5566, 0.5585], ["Ge", "1a", 0.3818, 0.0739, 0.054], ["Ge", "1a", 0.3807, 0.3176, 0.8161], ["Ge", "1a", 0.5011, 0.7502, 0.7556], ["Ge", "1a", 0.8527, 0.0557, 0.5627], ["Ge", "1a", 0.8748, 0.1917, 0.9375], ["Ge", "1a", 0.8898, 0.9359, 0.1939], ["Ge", "1a", 0.9008, 0.3194, 0.308], ["Si", "1a", -0.0077, 0.8709, 0.6268], ["Si", "1a", -0.0013, 0.7425, 0.2554], ["Si", "1a", 0.0201, 0.3816, 0.1241], ["Si", "1a", 0.3626, 0.9316, 0.6905], ["Si", "1a", 0.3663, 0.8069, 0.321], ["Si", "1a", 0.3787, 0.6856, 0.9374], ["Si", "1a", 0.3894, 0.4486, 0.1783], ["Si", "1a", 0.4776, 0.9869, 0.5115], ["Si", "1a", 0.4998, 0.1243, 0.8683], ["Si", "1a", 0.4957, 0.3704, 0.6292], ["Si", "1a", 0.5018, 0.6239, 0.3748], ["Si", "1a", 0.5131, 0.5087, 0.0036], ["Si", "1a", 0.8671, 0.436, 0.6803], ["Si", "1a", 0.8731, 0.6863, 0.4384], ["Si", "1a", 0.8766, 0.8118, 0.8106], ["Si", "1a", 0.8821, 0.5627, 0.0646], ["Si", "1a", 0.9824, 0.1221, 0.3848], ["Si", "1a", 0.9942, 0.5018, 0.5018], ["As", "1a", 0.3499, 0.1709, 0.4544], ["As", "1a", 0.4969, 0.8759, 0.1325], ["As", "1a", 0.5182, 0.2666, 0.2459]], "relaxed_in": "r²SCAN", "starting_structure": "a calculated one from the Open Quantum Materials Database"}, "values": {"mean_charges_e": {"Ge": -0.17, "Si": 0.23, "As": -0.77}, "charges_of_unlike_sites_e": {"Ge1": -0.1, "Ge2": -0.09, "Ge3": -0.31, "Ge4": -0.23, "Ge5": 0.08, "Ge6": -0.25, "Ge7": -0.28, "Ge8": -0.24, "Ge9": -0.19, "Ge10": -0.09, "Ge11": -0.17, "Si1": 0.1, "Si2": 0.11, "Si3": 0.22, "Si4": 0.19, "Si5": 0.09, "Si6": 0.34, "Si7": 0.29, "Si8": 0.41, "Si9": 0.29, "Si10": 0.48, "Si11": 0.09, "Si12": 0.18, "Si13": 0.19, "Si14": 0.04, "Si15": 0.27, "Si16": 0.1, "Si17": 0.62, "Si18": 0.18, "As1": -1.11, "As2": -0.65, "As3": -0.57}, "mean_basin_volumes_Å3": {"Ge": 22.7, "Si": 19.5, "As": 27.6}}, "ground_state": {"method": "r²SCAN", "program": "our DFT code", "energy_above_hull_meV_per_atom": 87, "magnetic_order": "none"}, "run_times": {"this_property": ["Our DFT code, r²SCAN single point with Bader charges (32 atoms, 140 k-points): 2.6 min on 16 vCPUs (Intel Xeon)."]}}